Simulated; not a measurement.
{"title": "Electromigration: the electrons' wind on dissolved Ta as it jumps into a vacancy of Al", "method": "Plane-wave PAW DFT, at 570 eV with a Fermi–Dirac smearing of 0.1 eV and no spin–orbit coupling, in a cell of 64 sites at the cold lattice. r²SCAN relaxed this named jump's ends, from shaken starts, and its path, by a nudged elastic band of five images, and searched its start and top for lower electronic states. Other routes through the crystal weren't searched here. On a spline through that band, and with no further relaxation, 13 images (half of them by symmetry) gave self-consistent Hamiltonians on 5×5×5 k-points, which the program projected on s, p and d orbitals on 2×2×2. The highest energy is that of a parabola through the top three. The wind is from our own script, and not from that program. It sets each Hamiltonian into the infinite crystal, solves for the scattered waves at the Fermi level (broadened by 0.06 eV) to all orders, fills them as a current would with one relaxation time for all, and sums their work on the atom and its yielding neighbours. Between images it interpolates the Hamiltonians by a cubic, and takes more points of that wherever the force peaks. PBEsol, RPBE and LAK take the same path, scaled to each one's own volume of the crystal, and start from the same spin state. This is a jump in the bulk, whereas atoms in a thin line mostly move along its boundaries and faces. LAK's energies aren't given.", "our tests": "From cells of 64 sites to ones of 108 or 125, r²SCAN's K changed by 1 to 11% for the own atoms of Al, Cu and Mo, by 9 µΩ·cm (over half of a value near zero) for Rh's, and by 40% for Ni in NiAl. From about 100 sites to twice as many, it changed by 7% for that jump and by 4% for one of Al in CuAl2. Twice as many images changed it by 2% or less for Mn in Cu and Nb in Al3Nb, by 3 and 12 µΩ·cm (17% and nearly all, of values near zero) for Ir in IrAl and Rh in RhSi, and by 6 to 48% for Co in Cu, Rh, Ir, W and Co2Si, whose electronic state seems to switch on the way. A band of 11 images changed it by at most 5% in five crooked jumps, and twice the broadening raised Mo's by 11%. On unrelaxed jumps in PBEsol, a rough second route through the program's own linear response gave the force at the top within about 15% in Cu and Al and 35% in Mo. The single relaxation time is untested, and matters most where electrons and holes nearly cancel.", "lab check": "This method missed its lab check. Against 14 firmly measured effective charges times resistivities, nearly all in noble or simple metals, the main method had the wrong sign in 1 (sodium, whose cold cell distorted), and erred by a factor of 1.7 on average, with a wrong sign counted as tenfold. Against 14 less certain ones it had the wrong sign in 4, and the factor was 3.3. In transition metals its sign was wrong in 3 of 4. Most measurements include the direct force, and laboratories differ severalfold. We found none for Ru, Mo, Rh, Ir, W or a compound.", "host": {"formula": "Al", "structure": "fcc", "space group": "Fm-3m (225)", "a, b and c in r²SCAN, Å": [3.995, 3.995, 3.995]}, "jump": {"sites": "from the Al site to another", "length, Å": 2.83, "in units of a, b and c": [0.0, 0.5, 0.5]}, "result": {"about": "K is the current's work over the whole jump, divided by the jump's length, the charge e and the current density. It's negative where the atom is pushed along the electrons' flow, towards the anode, and K over the metal's resistivity is the wind's part of this jump's effective charge Z*. The field's direct force isn't in it. An element's measured Z* combines all the jumps that carry it through the crystal, and a solute's also has the flow of vacancies around it.", "the wind's coefficient K, in µΩ·cm, for a current along the jump": {"r²SCAN": -1132, "PBEsol": -1141, "RPBE": -1121, "LAK": -1111}, "K with the Fermi level 0.05 eV lower and higher, in r²SCAN": [-1124, -1140], "direction": "As calculated, with the current along the jump, the wind pushes it along the electrons' flow in each method, and their range is 3% of their mean.", "the size of its mean force at 10 MA/cm², in r²SCAN, eV/µm": 1.1, "the highest energy over the start, with no current, eV": {"r²SCAN": 1.85, "PBEsol": 1.73, "RPBE": 1.66}, "rates": {"about": "The common logarithm of (kT/h) exp(−E/kT), per second, for this jump once the vacancy is there, with the highest energy as E. The prefactor is assumed, so it may be a power of ten or two off. In our tests, larger cells changed such barriers by up to 7%, or by up to about 2.5 powers of ten at 105 °C.", "105 °C": {"r²SCAN": -11.8, "PBEsol": -10.2, "RPBE": -9.2}, "400 °C": {"r²SCAN": -0.7, "PBEsol": 0.2, "RPBE": 0.7}}}, "along the path, in r²SCAN": {"the atom's progress along the jump at each image, Å": [-0.06, 0.06, 0.24, 0.5, 0.81, 1.11, 1.41, 1.71, 2.02, 2.33, 2.59, 2.76, 2.88], "energy at each image, eV": [0.0, 0.06, 0.23, 0.62, 1.21, 1.68, 1.85, 1.68, 1.21, 0.62, 0.23, 0.06, 0.0], "K in each stretch between images, µΩ·cm": [-1118, -1121, -1097, -1081, -1076, -1073, -1076, -1073, -1081, -1097, -1125, -1125], "its nearest atoms in r²SCAN, Å": {"at the start": ["1 Al at 2.78", "3 Al at 2.79", "7 Al at 2.80"], "at the top": ["4 Al at 2.65", "4 Al at 2.97"]}, "the whole defect's resistivity, µΩ·cm per at.%": {"by our script, with Ziman's formula, along the jump": {"at the start": 8.7, "at the middle image": 6.57}, "at the start, as a mean over directions": {"by that formula": 8.78, "by the program's own solver, in r²SCAN": 8.53}}}, "series": ["The electrons' wind on dissolved Ta in conductors for wiring", "The electrons' wind on atoms that jump 2.83 Å into a vacancy of Al"], "structures, in r²SCAN": {"crystal": {"primitive vectors, Å": [[0.0, 1.9977, 1.9977], [1.9977, 0.0, 1.9977], [1.9977, 1.9977, 0.0]], "atoms, Å": ["Al 0 0 0"], "supercell, in primitive vectors": [[4, 0, 0], [0, 4, 0], [0, 0, 4]]}, "the jump's two sites, Å": [[0.0, 0.0, 0.0], [0.0, 1.9977, 1.9977]], "the atom and its nearest at the start, from its first site": ["Ta 0.002 -0.039 -0.039", "Al 0.002 -2.006 -2.006", "Al 1.995 -1.995 -0.005", "Al 1.994 -0.004 -1.997", "Al -1.994 -1.993 -0.003", "Al -1.996 -0.005 -1.998", "Al -1.938 1.98 0.048", "Al 1.936 1.986 0.047", "Al 1.939 0.047 1.988", "Al -0.002 -1.983 1.981", "Al 0.004 1.981 -1.985", "Al -1.938 0.045 1.985", "Al -0.002 -4.017 0.002", "Al 0.002 0.002 -4.019", "Al 4.017 0.001 0.004", "Al -4.014 0.005 0.007", "Al -0.003 0.037 3.982", "Al 0.003 3.982 0.037"], "the atom and its nearest at the top, from its first site": ["Ta 0 0.999 0.999", "Al 2.226 2.017 -0.017", "Al 2.227 -0.018 2.015", "Al -2.226 -0.019 2.014", "Al -2.227 2.016 -0.017", "Al -0.002 1.917 -1.826", "Al 0.002 0.081 3.824", "Al -0.001 -1.828 1.92", "Al 0.001 3.826 0.077", "Al -1.955 2 3.904", "Al 1.955 -0.002 -1.906", "Al -1.959 3.906 2", "Al 1.959 -1.909 -0.003", "Al -1.96 -1.91 -0.005", "Al 1.96 3.908 2.002", "Al -1.97 -0.005 -1.916", "Al 1.971 2.003 3.914", "Al 0.001 3.993 3.992", "Al 0 -1.995 -1.994"]}, "run_times": ["r²SCAN relaxation of the perfect crystal (1 atoms): 3 s on 8 vCPUs (AMD EPYC).", "r²SCAN relaxations and nudged elastic band in the DFT code (63 atoms): 1,031 s on 16 vCPUs (Intel Xeon).", "r²SCAN single points along a jump, with their models in local orbitals, in the DFT code (63 atoms): 1,274 s on 16 vCPUs (Intel Xeon Platinum 8488C).", "PBEsol stresses of the perfect crystal, for its volume, in the DFT code (1 atoms): 5 s on 8 vCPUs (AMD EPYC).", "PBEsol single points along a jump, with their models in local orbitals, in the DFT code (63 atoms): 685 s on 16 vCPUs (Intel Xeon 6975P-C).", "RPBE stresses of the perfect crystal, for its volume, in the DFT code (1 atoms): 6 s on 8 vCPUs (AMD EPYC).", "RPBE single points along a jump, with their models in local orbitals, in the DFT code (63 atoms): 688 s on 16 vCPUs (Intel Xeon).", "LAK stresses of the perfect crystal, for its volume, in the DFT code (1 atoms): 6 s on 8 vCPUs (AMD EPYC).", "LAK single points along a jump, with their models in local orbitals, in the DFT code (63 atoms): 1,036 s on 16 vCPUs (AMD EPYC 9755).", "r²SCAN residual resistivity in the DFT code (63 atoms): 86 s on 16 vCPUs (Intel Xeon 6975P-C)."]}